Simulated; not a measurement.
{"material": "RuAl on GaAs(110)", "family": "semiconductors under one contact", "design": {"semiconductor": "GaAs", "face": "(110)", "contact": "RuAl"}, "name": "RuAl on GaAs(110)", "semiconductor": "GaAs", "semiconductor_face": "(110)", "contact": "RuAl", "contact_structure": "CsCl type", "contact_space_group": "Pm-3m", "spin": "none, so any magnetic order is left out", "terminating_element": null, "segregated_element": null, "method": "Periodic cells of alternating semiconductor and contact, each with two interfaces and its own orientation of the contact, which takes the strain. The learned potential PET-MAD chose each cell's endings and arrangement. Our DFT code then relaxed all but the semiconductor's middle in r²SCAN (PAW, 480 eV). A barrier joins r²SCAN's Fermi level to the bulk's HSE06 band edges through the electrostatic potential in that middle, with spin–orbit coupling in the valence edge. It and the interface energy are means of the cell's two interfaces. The interface energy is against the bulk semiconductor and the strained contact, whose strain energy is the learned potential's, at the chemical potentials given, which are in the middle of any range that is left free, and against the pure element for any added atoms. That with no reservoir has each cell at the potentials that favour it least, of those that the two crystals allow. A relaxation has settled once its forces are under 0.12 eV/Å and the next step promises under 0.03 eV, or once they are under 0.35 eV/Å and two steps have gained under 0.03 eV.", "check_against_measurements": {"summary": "The calculated electron barriers were compared with 84 published values, for cleanly laid metals and a few silicides on 16 semiconductors, and their difference between two semiconductors under one contact was 0.42 eV off (root mean square), or 0.38 eV without two partly finished cases. Diamond, SiC, GaN and ZnO were then set aside, as their barriers had been 0.6 to 1.2 eV off in separate checks of changing the contact, and on the other eleven it was 0.30 eV off, against 0.58 eV for predicting none, with barriers that were 0.16 eV too low on average, and nearly 0.4 eV on ZnS, ZnTe and CdTe. The difference between two contacts on one III–V crystal was worse than predicting none, and so was that between two nitrides or other such compounds on Si or Ge. On Ge, counting a later comparison, six of the seven contacts that were calculated under 0.35 eV measure 0.49 to 0.60. The ordered alloys, InAs, GaSb, AlSb, AlP, BP, BAs, BeTe, CdSe, the polar faces of CdS, compound contacts on any of these but Si and Ge, hole barriers, interface energies and the effect of changing the face are unchecked.", "properties": {"electron barrier": {"bar": "missed, with an error in a change of 0.42 eV, against a bar of 0.40 and 1.50 for predicting no change, once two partly finished cases are counted", "least_change_taken_as_resolved": "0.45 eV"}}, "failed": {"a barrier's change between two contacts on one III–V crystal": "an error in a change of 0.22 eV, against a bar of 0.40 and 0.17 for predicting no change", "a barrier's change between two nitrides or other such compounds on Si or Ge": "an error in a change of 0.36 eV, against a bar of 0.40 and 0.26 for predicting no change"}}, "notes": ["with one cell, the barrier is that of the arrangement found, and another search could give a different one", "arsenic's chemical potential is against its layers as r²SCAN relaxed them, which lie much further apart than in grey arsenic", "every interface is clean and at 0 K; the search lets the outer 3 to 4 Å of each crystal mix, which for a reactive metal can take up most or all of the contact, as that may be only 11 Å thick", "the search is short and can miss the lowest arrangement, and the barriers have no image lowering or band bending", "the k-mesh is shifted to leave out the zone's centre, so states at a band's very edge aren't sampled; a negative barrier means that the Fermi level lies in the band, and its size is rough", "VASP supplied the band edges' small steps from the k-mesh to the true extrema, and the spin–orbit shift"], "electron_barrier_eV": 0.91, "hole_barrier_eV": 0.31, "hse06_band_gap_eV": 1.23, "interface_energy_J_per_m2": 1.26, "interface_energy_with_no_reservoir_J_per_m2": 1.95, "values_are": "means over the cells", "cells_without_a_result": 0, "barrier_standard_error_eV": 0.14, "barrier_standard_error_is": "from the 0.14 eV by which such a contact's cells usually scatter", "chemical_potentials_against_the_elements_eV": {"Ga": -0.45, "As": -0.45, "Ru": -0.71, "Al": -0.71}, "cells": [{"contact_face": "(100)", "contact_strains_percent": [0.8, -4.9], "area_angstrom2": 68.2, "formula": "Al39As47Ga45Ru32", "electron_barrier_eV": 0.91, "hole_barrier_eV": 0.31, "interface_energy_J_per_m2": 1.26, "k_mesh": [6, 2, 1], "largest_force_eV_per_angstrom": 0.113, "relaxation_settled": true, "thickest_mixed_layer_angstrom": 0.0, "contact_atoms": 71, "contact_atoms_over_3.6_angstrom_from_the_semiconductors": 49, "structure_from_the_learned_potential": {"lattice_angstrom": [[0.0, 5.671, 0.0], [-12.029, 0.0, 0.0], [5.005, -2.821, 45.047]], "species": ["Al", "Al", "Al", "Al", "Al", "Al", "Al", "Al", "Ru", "Ru", "Ru", "Ru", "Ru", "Ru", "Ru", "Ru", "Al", "Al", "Al", "Al", "Al", "Al", "Al", "Al", "As", "As", "Ga", "Ga", "As", "As", "Ga", "Ga", "Ga", "Ga", "As", "As", "As", "As", "As", "As", "Ga", "Ga", "Ga", "Ga", "Ga", "Ga", "As", "As", "As", "Ga", "As", "Ga", "As", "Ga", "As", "Ga", "As", "Ga", "As", "Ga", "As", "Ga", "As", "Ga", "As", "Ga", "As", "Ga", "As", "Ga", "As", "Ga", "As", "Ga", "As", "Ga", "As", "Ga", "As", "Ga", "As", "Ga", "As", "Ga", "As", "Ga", "As", "Ga", "As", "Ga", "As", "As", "As", "As", "Ga", "Ga", "Ga", "Ga", "Ga", "Ga", "As", "As", "As", "As", "As", "As", "Ga", "Ga", "Ga", "Ga", "As", "Ga", "As", "Ga", "As", "As", "Al", "Al", "Al", "Al", "Al", "Al", "Al", "Ru", "Ru", "Ru", "Ru", "Ru", "Ru", "Ru", "Ru", "Al", "Al", "Al", "Al", "Al", "Al", "Al", "Al", "Ru", "Ru", "Ru", "Ru", "Ru", "Ru", "Ru", "Ru", "Al", "Al", "Al", "Al", "Al", "Al", "Al", "Al", "Ru", "Ru", "Ru", "Ru", "Ru", "Ru", "Ru", "Ru"], "cartesian_positions_angstrom": [[-4.512, 2.037, -19.601], [-7.476, 2.037, -19.601], [-4.479, 4.859, -19.593], [-7.51, 4.859, -19.592], [-1.474, 2.043, -19.547], [-10.514, 2.043, -19.548], [-1.48, 4.861, -19.531], [-10.508, 4.862, -19.53], [-5.996, 0.587, -18.081], [-3.026, 0.632, -18.058], [-8.966, 0.633, -18.058], [-5.996, 3.466, -18.053], [-3.028, 3.42, -18.015], [-8.965, 3.42, -18.014], [0.018, 0.648, -17.995], [0.019, 3.447, -17.934], [-10.395, 4.911, -16.665], [-1.595, 4.91, -16.667], [-4.594, 2.013, -16.579], [-7.397, 2.014, -16.579], [-7.51, 4.849, -16.577], [-4.484, 4.848, -16.575], [-1.592, 2.021, -16.505], [-10.402, 2.019, -16.508], [0.02, 3.741, -15.208], [-6.011, 1.594, -14.209], [-7.931, 5.542, -14.156], [-4.087, 5.545, -14.156], [-9.943, 1.37, -14.071], [-2.076, 1.374, -14.073], [0.003, 5.806, -13.728], [-6.009, 2.849, -12.097], [-9.982, 2.838, -12.069], [-2.034, 2.84, -12.07], [-7.99, 4.274, -12.052], [-4.027, 4.275, -12.053], [0.007, 4.216, -11.894], [-6.01, 1.422, -10.07], [-10.012, 1.42, -10.039], [-2.009, 1.422, -10.04], [-8.01, 5.671, -10.036], [-4.011, 5.671, -10.036], [0.003, 5.682, -9.948], [-6.012, 2.825, -8.043], [-10.01, 2.833, -8.028], [-2.015, 2.833, -8.028], [-8.011, 4.254, -8.025], [-4.014, 4.254, -8.025], [0.002, 4.238, -7.984], [0.0, 0.0, -6.015], [-2.005, 1.418, -6.015], [-8.019, 0.0, -6.015], [-10.024, 1.418, -6.015], [-4.01, 0.0, -6.015], [-6.015, 1.418, -6.015], [-10.024, 2.835, -4.01], [0.0, 4.253, -4.01], [-6.015, 2.835, -4.01], [-8.019, 4.253, -4.01], [-2.005, 2.835, -4.01], [-4.01, 4.253, -4.01], [-8.019, 0.0, -2.005], [-10.024, 1.418, -2.005], [-4.01, 0.0, -2.005], [-6.015, 1.418, -2.005], [0.0, 0.0, -2.005], [-2.005, 1.418, -2.005], [-6.015, 2.835, 0.0], [-8.019, 4.253, 0.0], [-2.005, 2.835, 0.0], [-4.01, 4.253, 0.0], [-10.024, 2.835, 0.0], [-12.029, 4.253, 0.0], [-4.01, 0.0, 2.005], [-6.015, 1.418, 2.005], [0.0, 0.0, 2.005], [-2.005, 1.418, 2.005], [-8.019, 0.0, 2.005], [-10.024, 1.418, 2.005], [-2.005, 2.835, 4.01], [-4.01, 4.253, 4.01], [-10.024, 2.835, 4.01], [-12.029, 4.253, 4.01], [-6.015, 2.835, 4.01], [-8.019, 4.253, 4.01], [0.0, 0.0, 6.015], [-2.005, 1.418, 6.015], [-8.019, 0.0, 6.015], [-10.024, 1.418, 6.015], [-4.01, 0.0, 6.015], [-6.015, 1.418, 6.015], [-12.028, 4.247, 8.014], [-4.013, 4.252, 8.017], [-8.024, 4.252, 8.024], [-6.017, 2.837, 8.02], [-2.008, 2.836, 8.02], [-10.025, 2.828, 8.029], [-0.009, 5.671, 10.012], [-4.012, 5.672, 10.025], [-8.02, 5.674, 10.026], [-2.004, 1.414, 10.019], [-6.024, 1.415, 10.024], [-10.028, 1.419, 10.048], [-4.013, 4.208, 12.002], [-0.013, 4.282, 12.028], [-8.016, 4.251, 12.041], [-10.041, 2.894, 12.026], [-2.01, 2.82, 12.033], [-6.001, 2.804, 12.048], [-8.118, 5.727, 13.994], [-2.048, 1.376, 14.022], [-3.993, 5.486, 14.076], [-5.975, 1.348, 14.044], [-12.013, 5.612, 14.094], [-10.034, 1.658, 14.136], [-8.497, 4.885, 16.374], [-2.442, 2.05, 16.402], [-5.552, 2.053, 16.405], [-8.591, 2.049, 16.417], [-11.594, 4.866, 16.442], [-5.35, 4.899, 16.465], [-11.44, 2.028, 16.484], [-2.549, 4.898, 16.508], [-7.035, 3.491, 17.778], [-7.036, 0.612, 17.835], [-9.982, 3.505, 17.87], [-0.985, 3.452, 17.868], [-9.977, 0.593, 17.892], [-3.996, 3.424, 17.884], [-0.981, 0.634, 17.92], [-3.995, 0.666, 17.916], [-5.515, 4.878, 19.392], [-8.492, 2.054, 19.401], [-2.497, 4.873, 19.419], [-11.498, 2.054, 19.428], [-5.526, 2.054, 19.418], [-11.51, 4.876, 19.429], [-2.481, 2.052, 19.446], [-8.483, 4.88, 19.472], [-6.996, 3.463, 20.929], [-4.007, 3.469, 20.929], [-0.986, 3.466, 20.935], [-10.002, 3.462, 20.932], [-6.995, 0.634, 20.933], [-4.007, 0.625, 20.929], [-0.986, 0.626, 20.936], [-10.003, 0.633, 20.933], [-8.493, 4.883, 22.459], [-5.512, 4.883, 22.459], [-2.503, 4.882, 22.445], [-11.501, 4.882, 22.448], [-8.495, 2.047, 22.456], [-5.504, 2.047, 22.458], [-2.508, 2.046, 22.439], [-11.502, 2.047, 22.445], [-7.003, 3.46, 23.993], [-4.005, 3.465, 23.968], [-0.99, 3.458, 23.945], [-9.999, 3.465, 23.969], [-7.002, 0.633, 24.002], [-4.005, 0.628, 23.97], [-0.99, 0.633, 23.944], [-10.0, 0.629, 23.971]]}, "structure_relaxed_in_r2scan": {"lattice_angstrom": [[0.0, 5.671, 0.0], [-12.029, 0.0, 0.0], [5.036, -2.615, 45.096]], "species": ["Al", "Al", "Al", "Al", "Al", "Al", "Al", "Al", "Ru", "Ru", "Ru", "Ru", "Ru", "Ru", "Ru", "Ru", "Al", "Al", "Al", "Al", "Al", "Al", "Al", "Al", "As", "As", "Ga", "Ga", "As", "As", "Ga", "Ga", "Ga", "Ga", "As", "As", "As", "As", "As", "As", "Ga", "Ga", "Ga", "Ga", "Ga", "Ga", "As", "As", "As", "Ga", "As", "Ga", "As", "Ga", "As", "Ga", "As", "Ga", "As", "Ga", "As", "Ga", "As", "Ga", "As", "Ga", "As", "Ga", "As", "Ga", "As", "Ga", "As", "Ga", "As", "Ga", "As", "Ga", "As", "Ga", "As", "Ga", "As", "Ga", "As", "Ga", "As", "Ga", "As", "Ga", "As", "As", "As", "As", "Ga", "Ga", "Ga", "Ga", "Ga", "Ga", "As", "As", "As", "As", "As", "As", "Ga", "Ga", "Ga", "Ga", "As", "Ga", "As", "Ga", "As", "As", "Al", "Al", "Al", "Al", "Al", "Al", "Al", "Ru", "Ru", "Ru", "Ru", "Ru", "Ru", "Ru", "Ru", "Al", "Al", "Al", "Al", "Al", "Al", "Al", "Al", "Ru", "Ru", "Ru", "Ru", "Ru", "Ru", "Ru", "Ru", "Al", "Al", "Al", "Al", "Al", "Al", "Al", "Al", "Ru", "Ru", "Ru", "Ru", "Ru", "Ru", "Ru", "Ru"], "cartesian_positions_angstrom": [[-4.608, 1.801, -19.673], [-7.437, 1.804, -19.666], [-4.498, 4.726, -19.634], [-7.543, 4.725, -19.638], [-1.411, 1.784, -19.525], [-10.606, 1.782, -19.524], [-1.485, 4.719, -19.488], [-10.538, 4.722, -19.492], [-6.014, 0.39, -18.09], [-3.085, 0.518, -18.09], [-8.946, 0.506, -18.091], [-6.021, 3.331, -18.118], [-3.085, 3.173, -18.079], [-8.952, 3.186, -18.079], [-0.003, 0.379, -17.742], [0.003, 3.244, -17.964], [-10.183, 4.701, -16.716], [-1.852, 4.699, -16.722], [-4.7, 1.867, -16.6], [-7.362, 1.86, -16.616], [-7.527, 4.68, -16.588], [-4.507, 4.682, -16.597], [-1.585, 1.881, -16.489], [-10.424, 1.875, -16.495], [-0.006, 4.08, -15.385], [-6.012, 1.536, -14.251], [-8.006, 5.504, -14.192], [-4.009, 5.518, -14.195], [-9.984, 1.432, -14.034], [-2.031, 1.436, -14.032], [0.007, 5.881, -13.576], [-6.01, 2.848, -12.131], [-9.974, 2.868, -12.03], [-2.045, 2.871, -12.028], [-7.989, 4.291, -12.047], [-4.031, 4.292, -12.054], [0.006, 4.216, -11.848], [-6.011, 1.443, -10.082], [-10.006, 1.429, -10.025], [-2.017, 1.429, -10.026], [-8.0, 5.684, -10.028], [-4.023, 5.684, -10.031], [0.003, 5.703, -9.92], [-6.012, 2.83, -8.04], [-10.005, 2.842, -8.017], [-2.021, 2.842, -8.018], [-8.007, 4.262, -8.024], [-4.018, 4.262, -8.026], [0.002, 4.239, -7.977], [0.0, 0.0, -6.015], [-2.005, 1.418, -6.015], [-8.019, 0.0, -6.015], [-10.024, 1.418, -6.015], [-4.01, 0.0, -6.015], [-6.015, 1.418, -6.015], [-10.024, 2.835, -4.01], [0.0, 4.253, -4.01], [-6.015, 2.835, -4.01], [-8.019, 4.253, -4.01], [-2.005, 2.835, -4.01], [-4.01, 4.253, -4.01], [-8.019, 0.0, -2.005], [-10.024, 1.418, -2.005], [-4.01, 0.0, -2.005], [-6.015, 1.418, -2.005], [0.0, 0.0, -2.005], [-2.005, 1.418, -2.005], [-6.015, 2.835, 0.0], [-8.019, 4.253, 0.0], [-2.005, 2.835, 0.0], [-4.01, 4.253, 0.0], [-10.024, 2.835, 0.0], [-12.029, 4.253, 0.0], [-4.01, 0.0, 2.005], [-6.015, 1.418, 2.005], [0.0, 0.0, 2.005], [-2.005, 1.418, 2.005], [-8.019, 0.0, 2.005], [-10.024, 1.418, 2.005], [-2.005, 2.835, 4.01], [-4.01, 4.253, 4.01], [-10.024, 2.835, 4.01], [-12.029, 4.253, 4.01], [-6.015, 2.835, 4.01], [-8.019, 4.253, 4.01], [0.0, 0.0, 6.015], [-2.005, 1.418, 6.015], [-8.019, 0.0, 6.015], [-10.024, 1.418, 6.015], [-4.01, 0.0, 6.015], [-6.015, 1.418, 6.015], [-12.027, 4.247, 8.009], [-4.009, 4.258, 8.023], [-8.021, 4.252, 8.02], [-6.011, 2.843, 8.012], [-2.009, 2.837, 8.015], [-10.023, 2.83, 8.023], [-0.003, 5.676, 9.996], [-4.011, 5.672, 10.036], [-8.016, 5.686, 10.01], [-2.001, 1.416, 10.015], [-6.018, 1.421, 10.014], [-10.026, 1.424, 10.04], [-4.005, 4.191, 12.014], [-0.007, 4.293, 12.006], [-8.009, 4.263, 12.015], [-10.032, 2.908, 12.006], [-1.992, 2.814, 12.028], [-6.006, 2.802, 12.033], [-8.152, 5.719, 13.968], [-2.017, 1.365, 14.015], [-3.983, 5.502, 14.062], [-5.991, 1.329, 14.022], [-11.95, 5.608, 14.084], [-10.001, 1.718, 14.142], [-8.496, 4.939, 16.346], [-2.408, 2.04, 16.391], [-5.583, 2.046, 16.377], [-8.608, 2.032, 16.416], [-11.583, 4.898, 16.426], [-5.337, 4.941, 16.478], [-11.419, 2.025, 16.533], [-2.56, 4.937, 16.544], [-7.044, 3.517, 17.685], [-7.03, 0.63, 17.875], [-9.958, 3.549, 17.81], [-0.985, 3.47, 17.805], [-9.976, 0.611, 17.992], [-3.996, 3.41, 17.816], [-0.977, 0.642, 17.981], [-3.998, 0.692, 18.005], [-5.548, 4.828, 19.366], [-8.46, 2.128, 19.39], [-2.481, 4.819, 19.416], [-11.489, 2.141, 19.412], [-5.581, 2.143, 19.393], [-11.51, 4.82, 19.432], [-2.452, 2.143, 19.446], [-8.445, 4.835, 19.472], [-7.0, 3.479, 21.065], [-4.022, 3.476, 21.024], [-0.977, 3.482, 21.104], [-9.972, 3.483, 21.05], [-6.982, 0.652, 20.873], [-4.023, 0.639, 20.79], [-0.973, 0.651, 20.84], [-9.983, 0.646, 20.83], [-8.478, 4.981, 22.488], [-5.51, 4.973, 22.475], [-2.544, 4.997, 22.437], [-11.45, 4.995, 22.46], [-8.491, 1.981, 22.483], [-5.49, 1.986, 22.478], [-2.565, 1.964, 22.438], [-11.433, 1.968, 22.456], [-6.993, 3.465, 23.932], [-4.004, 3.491, 23.885], [-0.989, 3.465, 23.774], [-9.976, 3.484, 23.897], [-6.987, 0.656, 24.123], [-4.032, 0.634, 24.107], [-0.985, 0.669, 24.004], [-9.961, 0.637, 24.124]]}}], "notes_on_the_results": {"notes": ["the search could add or remove atoms at the chemical potentials given, as if from a reservoir, and the interface energy includes what that gained; had the two crystals been their only source, with pure elements left over, the same cells would give 1.95 J/m², or less if those elements reacted in turn", "the calculated gap is 0.2 to 0.4 eV narrower than the measured one"]}, "run_times": ["structure search with the learned potential PET-MAD, 3 runs (112 to 164 atoms): 323 to 856 s each on 16 vCPUs (AMD EPYC, Intel Xeon).", "r²SCAN relaxation in our DFT code (163 atoms): 2,693 s on 16 vCPUs (AMD EPYC).", "r²SCAN single point in our DFT code (163 atoms): 999 s on 16 vCPUs (AMD EPYC)."]}